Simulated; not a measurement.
{"formula": "WMoTe2Se2", "space_group": "P3m1", "property": "spin–orbit splittings at the band edges", "method": {"name": "r²SCAN with spin–orbit coupling", "program": "The DFT code for the states' shares on the atoms", "known_error": "In our tests on 11 semiconductors with no atom heavier than tellurium, r²SCAN's split-off energies were typically 5% under the measured ones (in Carrier and Wei, arXiv:cond-mat/0403409), while its gaps are usually too narrow, and its spin splittings have had only one test against measurement (Sakano et al., arXiv:1205.3005)."}, "notes": ["The bands, and so the gap, were made self-consistent with spin–orbit coupling, with no atom moved.", "The remaining notes are on the crystal's structure and ground state.", "The ground state's two gaps alone don't show whether spin–orbit coupling has inverted the bands.", "With spin–orbit coupling a gap in r²SCAN+rVV10 is usually too narrow, unless the bands are inverted, so it needn't be nearer the real one than the gap without."], "caution": "Some of these results are doubtful; see the notes after them.", "structure": {"cell": {"a": 3.415, "c": 27.367}, "sites": [["W", "1a", 0, 0, 0], ["W", "1b", "1/3", "2/3", 0.2503], ["Mo", "1a", 0, 0, 0.4864], ["Mo", "1b", "1/3", "2/3", 0.7358], ["Te", "1a", 0, 0, 0.6685], ["Te", "1a", 0, 0, 0.8032], ["Te", "1b", "1/3", "2/3", 0.0676], ["Te", "1b", "1/3", "2/3", 0.9324], ["Se", "1a", 0, 0, 0.1909], ["Se", "1a", 0, 0, 0.3097], ["Se", "1b", "1/3", "2/3", 0.4272], ["Se", "1b", "1/3", "2/3", 0.5457]], "relaxed_in": "r²SCAN+rVV10", "starting_structure": "a calculated one from the Alexandria database"}, "values": {"r²SCAN_gap_without_the_coupling_eV": 0.38, "r²SCAN_gap_with_the_coupling_eV": 0.16, "valence_top_at": "K", "conduction_bottom_at": "K", "valence_spin_splitting_meV": 460, "conduction_spin_splitting_meV": 18}, "ground_state": {"method": "r²SCAN+rVV10", "program": "dft", "energy_above_hull_meV_per_atom": 53, "magnetic_order": "none"}, "notes_on_the_results": {"notes": ["In so narrow a gap the coupling may have inverted the bands, which this calculation doesn't check.", "Without the coupling, neither edge is a threefold level that lies clear of the other bands, so no split-off energy is given.", "Spins at the valence edge: the band's two branches lie 462 meV apart, with their spins along [0 0 1]. The second branch is taken as the nearest level with an opposed spin that has over half in common with the edge (here 87%). That is the sum, over the atoms, of the smaller of the two states' shares on each, from a further run that projected them on atomic orbitals. A nearer level with an opposed spin lies 252 meV lower than the edge, but has only 12% in common with it by their shares on the atoms, and so is taken as another band's. The splitting includes any repulsion from that band. The edge is a valley away from the k-points at which time reversal makes them meet, so it has no linear coefficient. Of such points the band comes nearest to the edge at Γ, 324 meV lower, near which its branches part by 2αk, with α of 0.07 eV Å across [0 0 1] and next to nothing along it.", "Spins at the conduction edge: the band's two branches lie 18 meV apart, with their spins along [0 0 1]. The edge is a valley away from the k-points at which time reversal makes them meet, so it has no linear coefficient.", "The remaining notes are on the crystal's structure and ground state.", "Another structure of this formula, one from the Materials Project in space group P-3m1, lies 19 meV per atom below the crystal.", "In r²SCAN+rVV10, a gap as narrow as this crystal's is often half the real one, or less."]}, "run_times": {"this_property": ["r²SCAN single point, 2 runs (12 atoms): 10 s (49 k-points) and 13 s (144 k-points) on 4 vCPUs (Intel Xeon).", "r²SCAN single point with band energies (12 atoms, 144 k-points, bands at 65 k-points): 19 s on 16 vCPUs (Intel Xeon).", "r²SCAN single point with band energies (12 atoms, 144 k-points, bands at 23 k-points): 47 s on 4 vCPUs (Intel Xeon).", "r²SCAN+SOC single point with band energies (12 atoms, 64 k-points, with a search for the band edges over many further k-points): 60 s on 16 vCPUs (Intel Xeon).", "r²SCAN+SOC single point with band energies (12 atoms, 64 k-points, bands at 3 k-points): 4.6 min on 4 vCPUs (Intel Xeon).", "Together these used 44 vCPU-minutes."]}}